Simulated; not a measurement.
{"film": "amorphous InGaZnO₄ (cooled at 270 K/ps)", "defect": "two H in an oxygen vacancy", "method": "Plane-wave PAW DFT in VASP 6.6.1, with the potentials In_d, Ga_d_GW, Zn, O and H, at 450 eV, in a periodic amorphous cell of about 72 metal atoms, made self-consistent at the one k-point (¼, ¼, ¼). Each run begins with a rough one in PBEsol, which in a charged cell gives a BRMIX warning, as it starts from neutral atoms. Every run is a single point at a structure that r²SCAN relaxed in our DFT code, in a cell that a learned potential had quenched. A defect's structure is a minimum from a search about one site. It needn't be the lowest there, nor its charge the stable one. The cell has one defect for about 100 O, and a uniform background cancels any charge. Its O are matched to the perfect film's by the least movement, which also names any vacant site, and a distance from the defect is from the nearest of that site and its H. r²SCAN and LAK are meta-GGAs, and HSE06 is a screened hybrid. A shift is a core electron's binding energy, as XPS sees it, less its element's mean in the perfect cell. An initial-state shift has no hole, and is that of the depth of r²SCAN's 1s level, for the metals too. A shift with the hole comes from the cost in total energy of taking an electron from one atom's O 1s, In 3d, Ga 2p or Zn 2p shell and out of the cell, while the valence electrons relax, without spin, and the atoms and the other core electrons are held. That cost less the 1s level's depth is set against its mean over eight O, or two atoms of that metal, drawn at random from the perfect cell, and the difference is added to the initial-state shift. A defect's cell is aligned with the perfect one on the levels of the half of the atoms that lie furthest from the defect. The atoms described are any hydroxyl's O, the nearest metal to any H on metal and, where electrons are trapped, the nearby metal or pair of metals whose spheres gain most s electrons in r²SCAN. Beside an H, those must also match the metals that hold the electrons in our DFT code. If that leaves no O or no metal, the most changed one is added, which is that within 4 Å whose 1s level the defect moves most, up or down. In, Ga and Zn count as bonded to O within 2.65, 2.35 and 2.5 Å, and to H within 2.45, 2.2 and 2.25, and H to O within 1.3.", "film's_making": "The film is modelled by 8 cubic, periodic and stoichiometric cells of 168 atoms, with no surface and no hydrogen of their own. A learned potential cooled each from a melt, at 270 K/ps from 1,900 to 700 K, at no pressure. r²SCAN relaxed the cells to zero pressure, though a cube keeps a shear stress of about 1 GPa, and aged them: it put a vacancy (neutral, and +2) or a proton at each O, or a hydride beside each metal atom, relaxed, undid that and relaxed again, and kept any form that was over 0.04 eV lower with no O–O or metal–metal bond. A wider search can still find lower ones. A sputtered or ALD film isn't made so, and its structure may differ.", "known_errors": "An initial-state shift can have the wrong sign beside a defect: in our first 450 or so defects, r²SCAN's hole added 0.4 to 1.0 eV at a hydroxyl, and took 0.3 to 1.0 eV from a metal with trapped electrons, 0.2 ± 0.1 from a hydride's metal and 0.1 ± 0.2 from an O beside a vacancy. Beside a charged defect that was alone, with no free carriers, the shifts would be roughly 0.2 eV higher for each positive charge and lower for each negative one, which can be 100% of them, and that isn't added. The few drawn atoms leave the zero of the shifts with a hole unsure by about 0.04 eV, or 8% of a shift of 0.5 eV. In five defects' cells, a cutoff of 600 eV or four k-points moved r²SCAN's shifts by at most 0.01 eV, or 2% of their mean size. Between gases, such shifts were within about 5% of those of PySCF with all electrons, though each metal had only two or three gases. No larger cell was tried, and no second code has repeated a film.", "lab_check": "Against hydroxyls' measured O 1s shifts in eight crystalline hydroxides and oxyhydroxides, r²SCAN's were 14% (0.16 eV) off on average, mostly too small, which passes our bar of 25%. LAK's and HSE06's were 12% off. In amorphous InGaZnO₄, ZnGa₂O₄ and ZnAl₂O₄, seven separations of O 1s from a metal's line, less the same in that metal's own oxide, were 92% (0.23 eV) off in r²SCAN, which misses that bar, though the sources themselves scatter by 0.1 to 0.3 eV. The shifts of metal–metal bonds in GaSe and InSe had the right sign and were 33% too small, but are too few for a test. No shift at a vacancy or a hydride was checked.", "series": "XPS shifts: pairs of H in oxygen vacancies in amorphous InGaZnO₄ (cooled at 270 K/ps)", "cell": {"name": "cell 5, site 122", "atoms_with_no_defect": "In24 Ga24 Zn24 O96", "side_Å": 12.91, "film's_density_g/cm³": 5.75}, "charge": "+2", "hydrogen_is": "one H on metal and a hydroxyl", "metals_about_the_vacant_site_in_the_perfect_film": "Ga2Zn", "atoms_within_4_Å_of_the_defect_or_described_below,_by_their_numbers_in_this_cell,_xyz_in_Å": "the vacant site: -0.16 -0.65 0.09; H 167: 0.00 0.00 0.00; H 168: -1.00 -2.17 4.14; O 129: -0.80 -2.95 3.57; Ga 31: 1.55 -0.13 0.54; Zn 50: -1.45 0.39 0.94; O 80: -1.82 -0.99 5.31; O 130: -0.76 -2.51 -1.08; O 153: 1.58 -1.88 1.09; Ga 27: -1.73 -1.06 -1.65; Zn 64: -2.39 -3.21 2.46; Zn 53: 1.01 -2.56 2.86; Zn 60: -0.95 -4.55 5.03; O 88: -1.04 0.35 -2.51; O 133: -0.96 2.13 1.44; O 150: 1.81 1.11 1.81; O 148: 1.72 -1.55 4.33; O 106: -2.78 0.18 -0.58; In 20: 1.08 -3.12 -0.52; Ga 44: -2.17 -2.11 -6.17; In 15: -3.42 -0.65 3.88; O 131: -2.46 -0.99 1.94; O 107: 2.80 0.02 -0.89; O 136: -2.71 -3.70 6.04; O 146: -4.09 -2.71 3.37; O 138: 1.07 2.99 -0.78; Ga 33: 1.45 0.11 5.00; In 18: 1.07 3.09 1.25; O 75: -0.54 -2.53 -5.27; O 121: 1.12 -4.89 5.10; Ga 30: 0.43 1.00 -3.48; O 72: 1.35 -0.83 -3.35; O 123: 0.11 1.34 4.92; O 140: -1.55 -5.89 3.76; In 8: -1.62 1.05 6.09; O 92: -2.56 1.40 4.10; Ga 37: 2.89 -1.12 -2.38; Zn 54: -4.33 -4.07 5.07; In 0: -4.10 -0.91 0.56; O 105: -3.11 -2.19 -2.10", "about_this_form": ["The perfect film here is a lower form of the cell, to which the search for this defect led, though the drawn atoms are the first form's.", "The film doesn't go back once this defect is undone, so its changes include a lasting rearrangement."], "atoms": [{"line": "O 1s of atom 129", "is": "a hydroxyl's O", "neighbours_(and_how_many_O_each_metal_has)": "Zn at 1.96 Å (4 O), Zn at 1.99 Å (4 O), Zn at 2.16 Å (5 O); H at 0.990 Å", "from_the_defect_Å": 0.99, "in_the_perfect_film": "Zn at 1.87 Å (4 O), Zn at 1.88 Å (4 O), Zn at 1.93 Å (5 O)", "moved_from_there_Å": 0.55, "initial-state_shift_in_r²SCAN_eV": 1.41, "of_which_the_change_from_the_perfect_film_eV": 1.76, "shift_with_the_hole_eV": {"r²SCAN": 2.05, "LAK": 2.14, "HSE06": 2.07}}, {"line": "Ga 2p of atom 31", "is": "the nearest metal to an H on metal", "neighbours": "O at 1.80, 1.83 and 1.90 Å; H at 1.64 Å; nearest metal Zn at 3.07 Å", "from_the_defect_Å": 1.64, "in_the_perfect_film": "O at 1.84, 1.84, 1.85 and 1.90 Å; nearest metal In at 2.99 Å", "moved_from_there_Å": 0.29, "initial-state_shift_in_r²SCAN_eV": 0.4, "of_which_the_change_from_the_perfect_film_eV": -0.08, "shift_with_the_hole_eV": {"r²SCAN": 0.31, "LAK": 0.26, "HSE06": 0.34}}], "other_atoms_within_4_Å": {"columns": "the atom (and its neighbours), its distance from the defect in Å, its initial-state shift in r²SCAN, and the change in that from the perfect film, in eV", "rows": ["Zn 50 (3 O and 1 H, was 4 O) 1.77 1.26 0.88", "O 80 (In2Ga) 1.85 0.13 0.43", "O 130 (InGaZn) 2.28 0.28 0.44", "O 153 (InGaZn, was In2GaZn) 2.36 0.51 -0.20", "Ga 27 (4 O, was 5 O) 2.38 0.09 0.31", "Zn 64 (4 O) 2.42 0.85 0.62", "Zn 53 (4 O) 2.42 0.47 0.10", "Zn 60 (5 O) 2.54 -0.12 -0.08", "O 88 (Ga2Zn) 2.74 -0.16 0.31", "O 133 (In2Zn2) 2.74 0.25 0.11", "O 150 (InGa2) 2.79 -0.08 -0.96", "O 148 (InGaZn) 2.80 0.26 -0.10", "O 106 (In2GaZn) 2.82 0.96 0.73", "In 20 (4 O) 2.84 0.43 0.04", "Ga 44 (4 O) 2.85 -0.14 0.18", "In 15 (5 O) 2.86 0.43 0.33", "O 131 (In2Zn2) 2.89 0.68 0.33", "O 107 (Ga3) 2.93 1.02 -0.18", "O 136 (InGaZn2) 2.98 -0.05 -0.02", "O 146 (In2Zn2) 3.23 -0.16 0.16", "O 138 (InGaZn) 3.27 0.04 -0.23", "Ga 33 (4 O) 3.45 0.22 -0.29", "In 18 (6 O, was 5 O) 3.50 -0.04 -0.37", "O 75 (Ga3) 3.54 0.73 0.34", "O 121 (InGaZn, was In2GaZn) 3.58 -0.40 -0.27", "Ga 30 (5 O) 3.64 -0.02 0.05", "O 72 (Ga3, was Ga3Zn) 3.71 0.37 0.17", "O 123 (In2GaZn) 3.76 0.63 0.07", "O 140 (In2Zn, was In2Zn2) 3.78 -0.29 -0.24", "In 8 (6 O) 3.81 0.02 0.06", "O 92 (In2Zn2) 3.89 0.15 0.34", "Ga 37 (4 O) 3.91 0.62 -0.05", "Zn 54 (5 O) 3.94 -0.24 0.07", "In 0 (4 O, was 5 O) 3.97 0.72 0.28", "O 105 (InGaZn, was In2GaZn) 3.99 -0.06 -0.16"]}, "initial-state_shifts_in_r²SCAN_of_the_cell's_94_O_other_than_a_hydroxyl's": {"mean_change_from_the_perfect_film_of_the_20_within_4_Å_eV": 0.05, "greatest_eV": {"here": 1.06, "at_the_same_sites_in_the_perfect_film": 1.19}, "number_over_+0.8_eV": {"here": 4, "at_the_same_sites_in_the_perfect_film": 4}}, "rough_addition_to_the_shifts_beside_the_defect_if_it_were_alone,_with_no_background_or_free_carriers,_as_a_point_charge_in_the_film's_calculated_static_permittivity_eV": 0.43, "mean_seconds_for_one_hole_on_16_vCPUs,_with_the_last_two_starting_from_r²SCAN's_orbitals": {"the start in PBEsol": 267, "r²SCAN": 469, "LAK": 514, "HSE06": 2700}, "run_times": ["r²SCAN ground state, with core levels and field gradients, in VASP, 2 runs (168 to 169 atoms): 572 to 758 s each on 16 vCPUs (Intel Xeon).", "single points with a core hole in r²SCAN, then LAK, then HSE06, in VASP, 2 runs (169 atoms): 3,930 to 3,970 s each on 16 vCPUs (AMD EPYC, Intel Xeon).", "LAK ground state, with core levels and field gradients, in VASP (169 atoms): 957 s on 16 vCPUs (AMD EPYC).", "HSE06 ground state, with core levels and field gradients, in VASP (169 atoms): 4,235 s on 16 vCPUs (AMD EPYC)."]}